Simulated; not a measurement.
{"formula": "C6H5O3PSn", "space_group": "Cc", "property": "Seebeck coefficient against doping and temperature", "of": {"carriers": "holes"}, "method": {"name": "Boltzmann equation at a constant relaxation time, on r²SCAN's bands with spin–orbit coupling and without rVV10", "program": "The DFT code and BoltzTraP2 26.3.1", "known_error": "In our only tests with gaps over 1 eV in r²SCAN, on three oxides and TiCoSb, whose gaps reach 2.2 eV, it fell short of all 14 measured coefficients, typically by a third. Our checks add no k-points between the lines that a note describes, so a value can occasionally be off by several times what they show, above all where many bands cross near an edge, as in a supercell."}, "notes": ["Each mass is that of one parabolic band with as many holes and the same conductivity or Seebeck coefficient.", "While one sign of carrier conducts, the coefficient depends on how the relaxation time changes with energy, and not on its length. The second set of values has scattering in proportion to the density of states, which in doped crystals missed measurements by more, nearly always falling short, and sometimes had the wrong sign.", "Doping only moves the Fermi level in the static crystal's bands, which is crude at 10²¹ per cm³. Phonon drag and polarons are left out, and whether the crystal can be so doped or so heated isn't calculated.", "The remaining notes are on the crystal's structure and ground state.", "The gap in r²SCAN+rVV10 is typically 20 to 30% too narrow, by our tests."], "caution": "Some of these results are doubtful; see the notes after them.", "structure": {"cell": {"a": 4.873, "b": 23.131, "c": 6.821, "beta": 107.19}, "sites": [["Sn", "4a", 0, 0.0594, 0], ["H", "4a", -0.1525, 0.2487, 0.6152], ["H", "4a", 0.1969, 0.4138, 0.8509], ["H", "4a", 0.163, 0.3329, 0.6089], ["H", "4a", 0.1314, 0.1757, 0.6238], ["H", "4a", 0.0923, 0.2568, 0.3762], ["C", "4a", -0.1275, 0.2833, 0.7262], ["C", "4a", 0.065, 0.3763, 0.8572], ["C", "4a", 0.0456, 0.3307, 0.721], ["C", "4a", 0.2475, 0.1745, 0.5107], ["C", "4a", 0.2268, 0.2196, 0.3731], ["C", "4a", 0.4119, 0.1257, 0.5011], ["P", "4a", 0.3857, 0.0628, 0.6486], ["O", "4a", 0.1711, 0.0235, 0.497], ["O", "4a", 0.1808, 0.4669, 0.2241], ["O", "4a", 0.2795, 0.084, 0.8256]], "relaxed_in": "r²SCAN+rVV10", "starting_structure": "a measured one from the Crystallography Open Database"}, "values": {"net_doping_per_cm3": [1e+18, 1e+19, 1e+20, 1e+21], "seebeck_coefficient_microvolt_per_K": {"300 K": [727, 529, 330, 134], "600 K": [778, 580, 381, 182], "900 K": [800, 602, 403, 203]}, "seebeck_coefficient_with_scattering_by_density_of_states_microvolt_per_K": {"300 K": [719, 521, 323, 134], "600 K": [788, 590, 392, 197], "900 K": [822, 623, 425, 227]}, "seebeck_coefficient_by_axis_microvolt_per_K": {"best conducting": {"300 K": [725, 527, 328, 134], "600 K": [781, 583, 385, 187], "900 K": [803, 604, 406, 205]}, "second": {"300 K": [727, 529, 330, 130], "600 K": [763, 564, 365, 162], "900 K": [783, 585, 386, 184]}, "third": {"300 K": [824, 625, 426, 217], "600 K": [884, 685, 486, 284], "900 K": [890, 691, 492, 288]}}, "conductivity_over_relaxation_time_1e18_per_ohm_m_s": {"300 K": [0.0037, 0.037, 0.37, 3.2], "600 K": [0.0027, 0.027, 0.27, 2.5], "900 K": [0.0022, 0.022, 0.22, 2.0]}, "conductivity_over_relaxation_time_by_axis_1e18_per_ohm_m_s": {"best conducting": {"300 K": [0.0069, 0.069, 0.68, 5.8], "600 K": [0.0051, 0.051, 0.51, 4.7], "900 K": [0.0042, 0.042, 0.42, 3.9]}, "second": {"300 K": [0.0041, 0.041, 0.4, 3.5], "600 K": [0.0028, 0.028, 0.27, 2.4], "900 K": [0.0021, 0.021, 0.21, 1.9]}, "third": {"300 K": [0.00014, 0.0014, 0.014, 0.17], "600 K": [0.00023, 0.0023, 0.024, 0.26], "900 K": [0.0003, 0.003, 0.03, 0.32]}}, "fermi_level_below_the_valence_band_top_eV": {"300 K": [-0.17, -0.11, -0.05, 0.02], "600 K": [-0.39, -0.27, -0.15, -0.01], "900 K": [-0.61, -0.43, -0.25, -0.06]}, "conductivity_mass_in_electron_masses": {"300 K": [7.6, 7.6, 7.7, 8.9], "600 K": [10, 10, 11, 12], "900 K": [13, 13, 13, 14]}, "seebeck_mass_in_electron_masses": {"300 K": [6.1, 6.1, 6.0, 5.2], "600 K": [4.5, 4.5, 4.5, 4.1], "900 K": [3.6, 3.6, 3.6, 3.3]}, "highest_power_factor_over_relaxation_time_1e10_W_per_m_K2_s": {"300 K": 6.4, "600 K": 8.1, "900 K": 8.4}, "doping_at_that_power_factor_per_cm3": {"300 K": 5e+20, "600 K": 9e+20, "900 K": 1e+21}, "seebeck_coefficient_at_that_power_factor_microvolt_per_K": {"300 K": 186, "600 K": 188, "900 K": 203}, "gap_of_these_bands_eV": 3.84}, "ground_state": {"method": "r²SCAN+rVV10", "program": "dft", "energy_above_hull_meV_per_atom": 118, "magnetic_order": "none"}, "notes_on_the_results": {"notes": ["The holes are so heavy that they may hop rather than move in bands, which the calculation assumes.", "The bands have a gap of 3.84 eV, against a gap of 3.85 eV without spin–orbit coupling.", "Within 0.3 eV of their top, the valence bands have maxima at a point near k = (0.08, 0.06, 0.3) (2 valleys), at the zone-boundary point k = (0, 0, 0.5) (one valley, in one spin–orbit branch, 0.06 eV lower) and at a point near k = (0.46, 0.01, −0.27) (2 valleys, 0.15 eV lower). Here k is in the reciprocal axes of the conventional cell. Valleys with a barrier of under 15 meV between them count as one. Where the coupling parts the spins, a valley that is named for a point may lie beside it. Where two bands cross, the interpolation can make the crossing look like a valley.", "The sums count the calculated bands' states within 1.2 eV of the band edges, with BoltzTraP2's limit on the Fermi function's argument (fd._FD_XMAX) set to 60. For the second set, our script finds the mean squared velocity at each energy in bins of 0.005 meV, on up to eight randomly shifted k-meshes.", "BoltzTraP2 interpolated the bands from 685 k-points that symmetry leaves distinct, and misses further points near the edges by about 1 meV. The crystal's lattice planes lie up to 11.6 Å apart, so each k-point near a band edge was put on a line of 16 across the zone, at right angles to those planes. As a check, the sums were repeated with lines of half as many, and with a Fourier series that is smoother from one line to the next, each time with other random shifts. That changes the given tables of Seebeck coefficients and conductivities by 3% or less, with a coefficient's size taken as at least 86 μV/K and at most 500.", "The values without an axis are for grains of all orientations side by side. In so low a symmetry the axes are the conductivity's principal ones, which are found anew at each doping and temperature. It can conduct under 5% as well along the third as it does at best, so the coefficient there is of little use.", "The highest power factor is sought among the dopings of 10¹⁷ to 10²¹ per cm³ that give the coefficient the carriers' own sign, and leave the Fermi level within 0.5 eV of the gap. At 900 K it is still rising at one of those limits.", "The remaining notes are on the crystal's structure and ground state.", "The crystal's relaxation moved far from the starting structure.", "Its volume ends 7% smaller and its cell's b ends 6% shorter than in the measured structure from which it began. The calculation leaves out thermal and zero-point expansion."]}, "run_times": {"this_property": ["r²SCAN single point (32 atoms, 30 k-points): 25 s on 4 vCPUs (AMD EPYC).", "r²SCAN single point (32 atoms, 120 k-points): 24 s on 16 vCPUs (AMD EPYC).", "r²SCAN single point with band energies, 3 runs (32 atoms, 30 k-points): from 14 s (bands at 10 k-points) to 35 s (bands at 88 k-points) on 16 vCPUs (AMD EPYC), summing to 64 s.", "r²SCAN+SOC single point with band energies, 3 runs (32 atoms, 30 k-points): from 33 s (bands at 17 k-points) to 1.7 min (bands at 134 k-points) on 16 vCPUs (AMD EPYC), summing to 3.1 min.", "r²SCAN+SOC single point with band energies, 3 runs (32 atoms, 30 k-points): from 4.1 min (bands at 176 k-points) to 6.0 min (bands at 177 k-points) on 16 vCPUs (Intel Xeon), summing to 15 min.", "BoltzTraP2, band interpolation and Boltzmann transport, 3 runs (32 atoms, 24 bands): from 27 s (379 irreducible k-points) to 35 s (685 irreducible k-points) on 4 vCPUs (AMD EPYC), summing to 94 s.", "BoltzTraP2, band interpolation and search for valleys (32 atoms, 24 bands, 162 irreducible k-points): 3 s on 4 vCPUs (Intel Xeon).", "Together these used 5.2 vCPU-hours."]}}